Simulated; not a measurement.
{"formula": "Y2Cu7Al12", "space_group": "P-3", "property": "optical response and colour of a metal", "method": {"name": "r²SCAN", "program": "dft", "known_error": "In our tests on 21 metals, its reflectance near 633 nm missed the measured one by 4 percentage points in the median, but by 19 to 28 in copper, TiN and AuAl₂, and in an earlier test by 38 in VN."}, "notes": ["The spectrum is that of independent particles, without local fields or spin–orbit coupling. The free electrons' damping isn't calculated, but taken as 0.1 eV. The transitions between bands are smeared by 0.1 eV, and their lifetimes, which would smooth peaks and dips, are left out.", "A reflectance is a flat surface's at normal incidence, and the colour is that of its mirror reflection in daylight. They and ε are means over polarisations. The film is free-standing and has that mean ε, and the sunlight is AM1.5G. The sphere is far smaller than the wavelength, and a value for a range is a mean over photon energy.", "r²SCAN puts the filled d bands of Cu too high, so any transitions from them begin too low, in a true metal by some tenths of an eV.", "The lowest plasmon is taken as the first energy at which ε₁ rises through zero with an ε₂ under 2, or under 5 if that zero is sharp. The strongest peak of energy loss can lie far higher. Over 8 eV ε₁ often grazes zero, so the plasmon can be many eV wide, and another zero could have counted. Its energy hasn't been tested against measurement."], "values": {"unscreened_plasma_energy_of_free_electrons_eV": 4.29, "least_unscreened_plasma_energy_over_polarisations_eV": 3.48, "polarisation_of_plasmon_and_onset": "along c", "lowest_plasmon_eV": 15.26, "interband_onset_eV": null, "reflectance_percent": {"450 nm": 65, "550 nm": 67, "633 nm": 67, "650 nm": 67}, "permittivity_at_633_nm": {"ε1": -11, "ε2": 32}, "interband_ε2": {"0.5 eV": 88, "0.75 eV": 57, "1 eV": 45, "1.25 eV": 46, "1.5 eV": 39, "2 eV": 30, "3 eV": 16, "5 eV": 5.7}, "plasmonic_quality_−ε1/ε2_at_633_nm": 0.36, "colour_CIELAB": {"L*": 85, "a*": 0, "b*": 1, "C*": 1}, "sunlight_absorbed_by_an_opaque_piece_percent": 32, "daylight_through_a_10_nm_film_percent": 15, "width_of_hyperbolic_range_eV": 0.0, "absorption_of_a_small_sphere_in_water_um2_per_um3": {"400 to 700 nm": 11, "700 to 1350 nm": 3.4}, "mean_interband_ε2_from_800_to_2500_nm": 51}, "structure": {"cell": {"a": 9.94, "c": 3.908}, "sites": [["Y", "2d", "1/3", "2/3", 0.2386], ["Cu", "1a", 0, 0, 0], ["Cu", "6g", 0.1214, 0.412, 0.743], ["Al", "6g", 0.05, 0.6166, 0.7479], ["Al", "6g", 0.1149, 0.8493, 0.2428]], "relaxed_in": "r²SCAN", "starting_structure": "a calculated one from the Alexandria database"}, "ground_state": {"method": "r²SCAN", "program": "dft", "energy_above_hull_meV_per_atom": 64, "magnetic_order": "none"}, "notes_on_the_results": {"notes": ["The free electrons' plasma energy is 4.29 eV (3.5 across c and 5.6 along c). The plasmon is given for light polarised along c, where the crystal conducts best. With the transitions between bands, the lowest plasmon lies at 15.26 eV, where that polarisation's ε₁ rises through zero and ε₂, with the free electrons' part, is 0.42.", "For light polarised along c, the ε₂ of the transitions between bands is already over 1 at 0.3 eV, the lowest energy that is looked at, so no onset is given. A clear window, in which it stays under 1 just above the plasmon, is looked for only where the plasmon lies under 5 eV.", "At 633 nm, depending on the polarisation, it reflects 70% across c and 61% along c, a contrast of 9 points.", "The absorption of a small sphere of it in water has no strong, clear peak between 0.5 and 5 eV, but rises to 82 μm² per μm³ by 5 eV. The sphere's plasmon needs ε₁ near −3.5 and a small ε₂.", "From 1.04 eV to 1.26 eV, ε₁ is negative for one polarisation and positive for another. But to count as hyperbolic it has to be larger in size than ε₂ in both, and no such range is 0.05 eV wide. Within that stretch it comes nearest at 1.15 eV, where ε is 2.6 + 51i across c and −16 + 38i along c."]}, "run_times": {"this_property": ["r²SCAN single point with independent-particle optics (21 atoms, 192 k-points, 209 bands, k·p interpolation between the k-points): 39 s on 16 vCPUs (AMD EPYC)."]}}